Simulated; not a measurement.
{"step": "Al(C2H5)(Cp)* → Al(Cp)* + C2H5*", "abbreviations": {"Cp": "cyclopentadienyl, C5H5"}, "face": "Al₃Ti(110)", "about": "Part of a network of reactions for the thermal atomic layer deposition of Al3Ti on itself. The slab was cut from the crystal at rev-vdW-DF2's lattice (a = 3.833, c = 8.610 Å), and is 8.1 Å thick, with its lowest 57% of atoms held and Al outermost. In rev-vdW-DF2 it had the lowest surface energy of 23 endings of 9 low-index faces that aren't polar, each in its smallest cell, at chemical potentials midway between those of the film's equilibria with its two neighbouring solids. In rev-vdW-DF2's tests of this slab with Cl, CO and an adatom, a finer k-mesh than the energies' moved an energy of adsorption by up to 0.03 eV (1.9%), a wider cell (where the site was the same) by 0.007 eV (0.5%), and more held layers by 0.07 eV (4.5%), where the percentages are of those energies' mean size.", "method": "Plane-wave PAW DFT in our DFT code. rev-vdW-DF2 made the structures and vibrations, from starts that learned potentials proposed, and r²SCAN+rVV10, optB88-vdW and RPBE are single points on those structures. optB88-vdW is close kin to rev-vdW-DF2, so their agreement shows little, and RPBE has no dispersion, so it binds large fragments too weakly. A star marks what is adsorbed. Each fragment is alone in its cell on a clean face, where a film that grows is crowded and rough. Energies are electronic, with no zero-point energy unless they say so. The slab is Al66Ti18, with its lowest 48 atoms held, in a cell of 1.40 nm² by 25 Å, with a dipole correction. Its k-mesh is 2×2 shifted for structures and 3×3 shifted for energies, which are extrapolated from a Gaussian smearing of 0.2 eV. Each energy had a search for lower electronic states. rev-vdW-DF2's also tested for a magnet, and the other methods have spin only where it found one. Wavenumbers are with the slab held still, so by the reduced mass the stretch of a bond to one of its atoms is too low, by up to about half where that atom is much the lighter. Reactants and products are each at their lowest found, and apart, from runs that aren't among those timed here. Atoms count as bonded within 1.22 times the sum of their covalent radii plus 0.1 Å, and hollows of different stacking aren't told apart.", "search": "The learned potential PET-MAD began 18 scans and 40 guesses with the bonds half made, and refined the lowest, which it also tried at 24 other places. Another learned potential climbed from 32 copies of the lowest tops. DFT tried 4 of the lowest paths, and a lower one may exist. Moves between sites and conformers are taken to be faster than the step. One calculator jumped between all these structures, which is the likely cause of any warning on its trajectory's energy.", "known_errors": ["Against 15 barriers of small molecules on Ru, Rh, Ir and NiAl, derived from measurements (three are those of functionals that match molecular beams, one of them RPBE), the mean absolute error was 0.41 eV (46% of the mean size) in rev-vdW-DF2, 0.50 (55%) in r²SCAN+rVV10, 0.35 (39%) in optB88-vdW and 0.16 (18%) in RPBE. On average rev-vdW-DF2 put the 7 from the gas 0.56 eV (77%) too low, the 5 splittings on the surface 0.29 eV (31%) too low and the 3 recombinations 0.28 eV (22%) too high. In rev-vdW-DF2, 29 differences between them of over 0.2 eV (0.87 on average) were 58% off, and 86% had the right sign. So rev-vdW-DF2 missed our pass mark (0.2 eV and 25%, with differences under 50% off and 85% right in sign). RPBE met it. Trends between faces are barely tested. No measured case had a halogen, a precursor or a large ligand, or was on Mo or a silicide.", "In all 26 whole reactions that were checked against tabulated enthalpies (of metal halides, carbonyls and RuO₄), all four methods put the way from the gaseous precursor to the film too far uphill, by a mean 1.6 to 1.9 eV a molecule (47% to 57% of the mean size). Their spread doesn't show this error, and how it's shared among the steps is unknown.", "A random 162 steps were searched again on PET-MAD alone, about three times as hard and from another seed. In rev-vdW-DF2 its top was over 0.1 eV lower (about 14% of a typical barrier) in 24, and that much higher in 11. Only 10 of the lower ones were converged saddles that lead to the products, and those were at most 0.5 eV lower.", "As a test of the program alone, VASP made r²SCAN+rVV10 single points on the same structures for 1099 steps of smaller fragments without spin. Its barriers differed from our DFT code's by a mean 0.004 eV (0.6% of their mean size), and by at most 0.03."], "outcome": "The top is a saddle that was converged on DFT's forces, with a negative curvature along its mode. DFT relaxations from its two sides gave the structures before and after it. Those could stop at 0.05 eV/Å, so either may be a shelf and no true minimum.", "top_above_the_reactants_eV": {"rev-vdW-DF2": 0.07, "r²SCAN+rVV10": 0.04, "optB88-vdW": 0.09, "RPBE": 0.09, "range": "0.05 eV, of values near zero (0.05 eV without RPBE)"}, "reaction_energy_eV": {"rev-vdW-DF2": 0.01, "r²SCAN+rVV10": -0.05, "optB88-vdW": 0.02, "RPBE": -0.29, "range": "0.31 eV, of values near zero (0.07 eV without RPBE)", "signs": "too near zero to tell"}, "rates": {"about": "By transition-state theory, at kT/h over the highest in free energy of the top and the two sides, with no tunnelling, diffusion or count of equivalent paths. Where two fragments meet, a constant is per site, and is to be multiplied by both coverages. The adsorbate's atoms vibrate harmonically on a rigid slab, with imaginary modes and those under 50 cm⁻¹ raised to that, which understates the entropy of what is loosely bound.", "°C": [200, 300, 400], "forward": {"rev-vdW-DF2_zero_point_change_to_the_top_eV": -0.02, "rev-vdW-DF2_prefactor_over_the_top_at_300_°C_per_s": "1.9e+12", "log10_rate_constant_per_s": {"rev-vdW-DF2": [11.7, 11.8, 11.9], "r²SCAN+rVV10": [12.0, 12.0, 12.1], "optB88-vdW": [11.5, 11.7, 11.8], "RPBE": [11.5, 11.6, 11.7], "range": [0.5, 0.4, 0.4], "range_without_RPBE": [0.5, 0.3, 0.3]}}, "backward": {"rev-vdW-DF2_zero_point_change_to_the_top_eV": -0.02, "rev-vdW-DF2_prefactor_over_the_top_at_300_°C_per_s": "3.1e+11", "log10_rate_constant_per_s": {"rev-vdW-DF2": [11.1, 11.2, 11.2], "r²SCAN+rVV10": [10.7, 10.9, 11.0], "optB88-vdW": [11.0, 11.1, 11.1], "RPBE": [7.7, 8.3, 8.8], "range": [3.4, 2.9, 2.4], "range_without_RPBE": [0.4, 0.3, 0.2]}}}, "in_rev-vdW-DF2": {"apart": {"Al(C2H5)(Cp)*": "Al to 2 Al and 1 Ti; C to 1 Al", "Al(Cp)*": "Al to 4 Al and 1 Ti", "C2H5*": "C to 1 Al"}, "along_the_path": {"before": {"eV_against_the_top_on_the_structures_mesh": -0.06, "parting_Al1–C2_Å": 2.04, "bonded": "Al to 3 Al and 1 Ti; C to 1 Al"}, "top": {"eV_against_the_top_on_the_structures_mesh": 0.0, "parting_Al1–C2_Å": 2.48, "bonded": "Al to 4 Al and 1 Ti; C to 1 Al"}, "after": {"eV_against_the_top_on_the_structures_mesh": -0.04, "parting_Al1–C2_Å": 3.15, "bonded": "Al to 4 Al and 1 Ti; C to 1 Al"}}, "at_the_top": {"bonds_to_the_slab_Å": {"Al1–Ti(s)": [2.54], "Al1–Al(s)": [2.64, 2.86, 2.92, 3.1], "C2–Al(s)": [2.14]}, "own_bonds_Å": {"Al1–C2": 2.48, "C2–C5": 1.53, "C9–C11": 1.43, "C11–C13": 1.4, "Al1–C15": 2.12, "C13–C15": 1.45, "C9–C17": 1.4, "C15–C17": 1.44}, "bader_charge_e": -0.85, "bader_charges_e": {"Al1": 0.66, "C2": -0.75, "C5": 0.02, "C9": -0.15, "C11": -0.11, "C13": -0.14, "C15": -0.47, "C17": -0.1}, "work_function_eV": {"clean": 4.3, "with_it": 3.78}, "d_band_centre_of_the_bonded_atoms_when_clean_eV": 1.23, "largest_move_of_a_slab_atom_Å": 0.25, "wavenumbers_cm-1": "19 50 74 78 92 112 132 147 168 199 204 210 260 361 401 492 580 606 730 753 763 817 821 850 862 878 921 974 978 998 1048 1059 1100 1143 1189 1238 1314 1362 1363 1393 1399 1432 1441 1447 2898 2906 2919 2952 2981 3084 3105 3112 3124 3130", "structure_Å": "Al1 0.00 0.00 1.25; C2 -1.15 1.92 2.33; H3 -1.39 1.01 2.92; H4 -2.11 2.47 2.39; C5 -0.05 2.75 3.00; H6 0.04 3.74 2.53; H7 -0.24 2.90 4.08; H8 0.95 2.28 2.91; C9 1.06 -2.95 2.56; H10 1.64 -3.85 2.34; C11 -0.36 -2.91 2.71; H12 -1.04 -3.75 2.59; C13 -0.72 -1.61 3.10; H14 -1.73 -1.28 3.34; C15 0.48 -0.80 3.15; H16 0.59 0.10 3.76; C17 1.58 -1.69 2.84; H18 2.63 -1.40 2.85; Ti(s) 0.23 -0.21 -1.28; Al(s) -1.17 -2.36 -0.01; Al(s) 1.60 1.97 -0.06; Al(s) 1.60 -2.34 0.01; Al(s) -1.23 2.09 0.19"}}, "doubts": ["Some of these results are doubtful; see the notes after them."], "notes_on_the_results": {"doubts": ["On a rigid slab the saddle has no imaginary mode, so its lowest one is left out of the rates."]}, "run_times": ["a search for a fragment's poses with the learned potential PET-MAD (102 atoms): 873 s on 16 vCPUs (AMD EPYC).", "a search for a step's saddles with the learned potential PET-MAD (102 atoms): 1,432 s on 16 vCPUs (AMD EPYC).", "rev-vdW-DF2 search for a saddle and its ends in our DFT code, with the learned potential PET-MAD choosing the steps, 2 runs (102 atoms): 455 to 2,328 s each on 16 vCPUs (Intel Xeon).", "rev-vdW-DF2 relaxation of a slab in our DFT code (84 atoms): 22 s on 16 vCPUs (AMD EPYC).", "rev-vdW-DF2 single point on a slab in our DFT code, with a search for lower electronic states, 3 runs (84 to 102 atoms): 16 to 306 s each on 16 vCPUs (AMD EPYC, Intel Xeon).", "r²SCAN+rVV10 single point on a slab in our DFT code, with a search for lower electronic states, 2 runs (84 to 102 atoms): 87 to 139 s each on 16 vCPUs (AMD EPYC, Intel Xeon).", "optB88-vdW single point on a slab in our DFT code, with a search for lower electronic states, 2 runs (84 to 102 atoms): 23 to 40 s each on 16 vCPUs (AMD EPYC).", "RPBE single point on a slab in our DFT code, with a search for lower electronic states, 2 runs (84 to 102 atoms): 21 to 30 s each on 16 vCPUs (AMD EPYC).", "searches for saddles and their ends with a learned potential, and not DFT (102 atoms): 46 s on one shared H100.", "rev-vdW-DF2 force constants of an adsorbate by finite differences in our DFT code, 3 runs (102 atoms): 429 to 1,106 s each on 16 vCPUs (AMD EPYC, Intel Xeon)."]}